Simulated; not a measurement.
{"formula": "Ag2ZnAuF6", "space_group": "P-1", "property": "band gap", "method": {"name": "HSE06, without phonons or spin–orbit coupling, but for the values that name the coupling", "program": "dft", "known_error": "We have no test on such magnets, and in our tests on 44 magnetic insulators of 3d metals HSE06 missed the measured gap by 0.7 eV on average."}, "notes": ["Whether the gap is direct is judged in the zone of the magnetic cell, which is twice as large as the crystal's primitive cell and folds its bands.", "That is with the moments along c, and is only an estimate, since a magnet's band edges may be other states in the two methods.", "The remaining notes are on the crystal's structure and ground state.", "r²SCAN can choose the wrong magnetic order, or give one to a crystal that really has none."], "values": {"band_gap_eV": 2.22, "gap_type": "indirect", "least_direct_gap_eV": 2.41, "band_gap_with_spin_orbit_eV": 2.16, "sizes_of_the_largest_moments_within_atomic_spheres_μB": {"Au": 0.56}}, "structure": {"cell": {"a": 5.18, "b": 5.426, "c": 5.809, "alpha": 62.75, "beta": 71.72, "gamma": 88.35}, "sites": [["Ag", "2i", 0.2959, 0.7001, 0.523], ["Zn", "1a", 0, 0, 0], ["Au", "1e", 0.5, 0.5, 0], ["F", "2i", 0.1063, 0.6012, 0.1896], ["F", "2i", 0.2664, 0.0888, 0.6436], ["F", "2i", 0.2835, 0.1303, 0.1119]], "relaxed_in": "r²SCAN", "starting_structure": "a calculated one from the Alexandria database"}, "ground_state": {"method": "r²SCAN", "program": "dft", "energy_above_hull_meV_per_atom": 80, "band_gap_eV": 0.87, "band_gap_with_spin_orbit_eV": 0.81, "magnetic_order": "antiferromagnetic"}, "notes_on_the_results": {"notes": ["The gap with spin–orbit coupling is HSE06's, less the 0.06 eV that the coupling takes from the gap in r²SCAN on this structure."]}, "run_times": {"this_property": ["HSE06 single point with band energies (20 atoms, 32 k-points, bands at 7 k-points, spin-polarised): 80 s on 16 vCPUs (AMD EPYC)."]}}